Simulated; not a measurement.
{"material": "amorphous Al₀.₈Sc₀.₂O₁.₅ on Ge", "family": "amorphous insulators on silicon, germanium and other cubic channels", "design": {"channel": "Ge", "host": "Al", "guest": "Sc", "share": 0.2, "nitrogen": 0}, "what": "one cell of amorphous Al₀.₈Sc₀.₂O₁.₅", "formula": "Al40Sc10O75", "method": "Quenched from the melt with the learned potential PET-MAD, which also gave the vibrations, and relaxed with its cell in r²SCAN (our DFT code). The gap with vibrations is from one snapshot, so its difference from the gap at rest is noisy. A gap is at Γ. It passes over one filled level for every 20 anions, and up to as many empty ones that are spread over fewer than ten atoms. Our DFT code is version 0.2.0, and VASP is version 6.6.1, in our patched build r10. PET-MAD gives forces in two ways, as the gradient of its energy and by a quicker direct prediction, which needn't agree with it. This cell was quenched with the gradient, and the glasses in the method's own check against measurements with the direct forces. The optical permittivity is from r²SCAN in VASP.", "check_against_measurements": {"summary": "This method failed its check, against internal photoemission from one group on 12 channels and photoemission from seven groups on silicon. Between channels, a change in the insulator's conduction edge over the channel's valence edge was 0.68 eV off (root mean square), where 0.5 was allowed and predicting no change gives 0.70. A change of insulator was 0.69 eV off for electrons, against 0.64, and 0.87 for holes, against 0.92. Without silica, both were about twice as far off as predicting no change. Against internal photoemission, the conduction edges of insulators other than silica lay 0.5 eV too low on silicon, on average, and 0.5 eV too high on germanium. Barriers for holes were 0.7 eV too high on average, and Al₂O₃'s and HfO₂'s on silicon 0.9 to 2.3 eV too high. Nine of the alloy channels weren't compared, SiGe among them. The channel's gap, which the barrier for electrons subtracts, is unchecked, as are the density, the permittivity and the bonds.", "properties": {}}, "caveats": ["By our own rule, a cell is partly crystallised if its cations' strongest Bragg peak is over half a perfect crystal's. Glassy ones have 0.15 to 0.4 of it, and some lie between.", "The hybrid's gaps of these glasses can miss those of real films by about 2 eV either way. Silica's is 9.9 eV against a measured 8.9 (Afanas'ev and Stesmans, 2000)."], "quench_ps": 14.1, "partly_crystallised": false, "density_g_cm3": 3.173, "optical_permittivity_zz": 2.999, "gap_ev": {"r2scan": 4.435, "hse06": 5.501, "dielectric_dependent_pbe0": 7.074, "dielectric_dependent_pbe0_with_vibrations": 6.792}, "cations": {"Al": {"anions_around": 4.525, "median_bond_angstrom": 1.809}, "Sc": {"anions_around": 6.2, "median_bond_angstrom": 2.125}}, "largest_force_left_ev_angstrom": 0.046, "structure_from_learned_potential": {"lattice_angstrom": [[11.27, 0.0, 0.0], [0.0, 11.27, 0.0], [0.0, 0.0, 11.27]], "sites_fractional": [["Al", 0.5808, 0.8924, 0.3083], ["O", 0.8472, 0.4315, 0.1194], ["O", 0.6766, 0.5868, 0.6376], ["O", 0.1316, 0.6919, 0.1255], ["Al", 0.5964, 0.523, 0.9509], ["O", 0.7076, 0.8105, 0.2897], ["O", 0.0845, 0.921, 0.7315], ["Al", 0.5552, 0.4891, 0.6076], ["O", 0.9384, 0.247, 0.5818], ["Sc", 0.8234, 0.1163, 0.5985], ["Al", 0.9807, 0.7531, 0.4979], ["O", 0.8536, 0.7449, 0.5964], ["O", 0.4376, 0.1904, 0.5578], ["Al", 0.5567, 0.3518, 0.3571], ["O", 0.2302, 0.2882, 0.372], ["Al", 0.63, 0.7226, 0.1675], ["O", 0.4721, 0.2065, 0.8293], ["O", 0.2873, 0.5383, 0.4319], ["O", 0.242, 0.5596, 0.9201], ["O", 0.7164, 0.8231, 0.0693], ["O", 0.9652, 0.4136, 0.8672], ["Al", 0.1527, 0.3392, 0.0388], ["O", 0.9444, 0.8383, 0.3738], ["Sc", 0.4454, 0.5963, 0.3401], ["O", 0.6009, 0.3582, 0.6865], ["Al", 0.103, 0.9822, 0.8939], ["O", 0.0343, 0.1288, 0.8476], ["O", 0.8645, 0.9806, 0.2222], ["Al", 0.5303, 0.2138, 0.6824], ["O", 0.8948, 0.6293, 0.9833], ["Al", 0.9824, 0.3793, 0.1906], ["Al", 0.5126, 0.0759, 0.9406], ["O", 0.6848, 0.385, 0.269], ["Al", 0.3967, 0.4544, 0.1261], ["Al", 0.8592, 0.8015, 0.2451], ["O", 0.5713, 0.8163, 0.6671], ["Al", 0.3799, 0.8564, 0.1084], ["Al", 0.3219, 0.6041, 0.5675], ["O", 0.912, 0.912, 0.9146], ["O", 0.4826, 0.9683, 0.8312], ["Al", 0.4612, 0.8491, 0.5589], ["Al", 0.9863, 0.1024, 0.1424], ["Al", 0.9889, 0.6263, 0.1179], ["O", 0.2464, 0.0552, 0.8394], ["O", 0.2415, 0.8915, 0.1891], ["Al", 0.108, 0.8509, 0.088], ["O", 0.1151, 0.8131, 0.5534], ["Al", 0.1683, 0.1959, 0.7886], ["O", 0.2431, 0.2828, 0.9163], ["Al", 0.781, 0.3405, 0.3843], ["O", 0.2138, 0.615, 0.6787], ["O", 0.4913, 0.801, 0.2132], ["O", 0.6012, 0.0325, 0.2379], ["O", 0.6321, 0.0989, 0.6426], ["Sc", 0.9112, 0.8312, 0.7472], ["O", 0.5244, 0.4682, 0.4601], ["Al", 0.4004, 0.2867, 0.9468], ["O", 0.4387, 0.4097, 0.2666], ["Al", 0.866, 0.475, 0.9678], ["O", 0.3031, 0.7986, 0.7548], ["O", 0.3682, 0.7455, 0.9993], ["O", 0.4869, 0.2083, 0.3141], ["Al", 0.9159, 0.9988, 0.373], ["O", 0.75, 0.7766, 0.8264], ["Al", 0.1842, 0.4353, 0.3918], ["O", 0.7744, 0.055, 0.4356], ["Al", 0.116, 0.9753, 0.5792], ["Al", 0.2049, 0.0198, 0.2799], ["O", 0.4083, 0.7175, 0.4948], ["O", 0.0823, 0.3914, 0.5001], ["O", 0.2253, 0.0235, 0.4393], ["O", 0.4263, 0.5468, 0.671], ["O", 0.6104, 0.6067, 0.2794], ["O", 0.0517, 0.0772, 0.2942], ["O", 0.9512, 0.798, 0.1138], ["O", 0.0638, 0.4705, 0.0724], ["O", 0.3642, 0.9627, 0.6198], ["O", 0.9827, 0.6012, 0.5017], ["O", 0.4536, 0.9862, 0.0653], ["O", 0.8607, 0.6327, 0.228], ["O", 0.4824, 0.1976, 0.0501], ["Sc", 0.733, 0.0066, 0.1065], ["Al", 0.338, 0.2685, 0.2663], ["O", 0.6713, 0.0494, 0.9275], ["Sc", 0.0726, 0.2132, 0.4699], ["Al", 0.9577, 0.3302, 0.7193], ["Al", 0.7362, 0.5225, 0.2058], ["O", 0.5497, 0.6294, 0.8494], ["O", 0.0805, 0.0099, 0.0617], ["O", 0.8239, 0.9936, 0.7225], ["Sc", 0.6507, 0.9535, 0.7637], ["Sc", 0.1041, 0.5222, 0.8026], ["O", 0.1825, 0.1316, 0.6245], ["O", 0.9859, 0.0346, 0.5148], ["O", 0.924, 0.3102, 0.3317], ["O", 0.5229, 0.9357, 0.4431], ["O", 0.666, 0.2699, 0.4581], ["O", 0.3485, 0.5909, 0.1683], ["O", 0.8578, 0.4558, 0.6782], ["O", 0.2875, 0.3427, 0.1256], ["O", 0.8538, 0.1306, 0.0568], ["Al", 0.3403, 0.9479, 0.7783], ["Al", 0.8321, 0.5799, 0.5788], ["O", 0.0265, 0.6888, 0.7738], ["O", 0.7216, 0.447, 0.8955], ["Sc", 0.5988, 0.1071, 0.4446], ["O", 0.8184, 0.2439, 0.7702], ["Al", 0.3177, 0.0946, 0.5472], ["O", 0.6561, 0.5887, 0.0757], ["Al", 0.2569, 0.6471, 0.0519], ["Al", 0.8413, 0.7825, 0.9798], ["Al", 0.9702, 0.469, 0.423], ["Al", 0.7414, 0.3803, 0.7553], ["O", 0.3142, 0.1165, 0.2218], ["O", 0.1569, 0.842, 0.9411], ["O", 0.0641, 0.481, 0.294], ["O", 0.1159, 0.3392, 0.7326], ["O", 0.4674, 0.4322, 0.9859], ["Al", 0.4681, 0.1031, 0.1782], ["O", 0.8139, 0.4778, 0.4502], ["Sc", 0.8616, 0.0973, 0.8823], ["O", 0.0523, 0.252, 0.1245], ["Al", 0.151, 0.7648, 0.7107], ["Al", 0.6425, 0.6986, 0.7427], ["Sc", 0.3676, 0.6493, 0.8241]]}, "structure_after_r2scan": {"lattice_angstrom": [[11.176, -0.072, 0.099], [-0.072, 11.281, 0.011], [0.099, 0.011, 11.329]], "sites_fractional": [["Al", 0.5787, 0.8903, 0.3102], ["O", 0.8481, 0.4338, 0.1193], ["O", 0.6788, 0.5852, 0.6402], ["O", 0.132, 0.6942, 0.122], ["Al", 0.5964, 0.5245, 0.9515], ["O", 0.7071, 0.8123, 0.2855], ["O", 0.0868, 0.9215, 0.7292], ["Al", 0.5554, 0.4888, 0.6081], ["O", 0.9387, 0.245, 0.586], ["Sc", 0.8216, 0.1148, 0.5977], ["Al", 0.9815, 0.7534, 0.4935], ["O", 0.8546, 0.7439, 0.5949], ["O", 0.4381, 0.1916, 0.5597], ["Al", 0.5531, 0.3518, 0.3606], ["O", 0.2292, 0.2866, 0.3732], ["Al", 0.6299, 0.7224, 0.1665], ["O", 0.474, 0.2057, 0.8315], ["O", 0.2881, 0.5369, 0.4339], ["O", 0.2424, 0.5611, 0.9179], ["O", 0.7173, 0.8216, 0.0661], ["O", 0.9655, 0.4122, 0.869], ["Al", 0.1543, 0.3381, 0.0393], ["O", 0.945, 0.839, 0.371], ["Sc", 0.444, 0.5976, 0.3414], ["O", 0.6011, 0.3587, 0.6865], ["Al", 0.0973, 0.9833, 0.8928], ["O", 0.0321, 0.1308, 0.8459], ["O", 0.8653, 0.9818, 0.2212], ["Al", 0.5305, 0.2135, 0.6833], ["O", 0.8965, 0.6289, 0.9823], ["Al", 0.9834, 0.3808, 0.1902], ["Al", 0.5112, 0.0756, 0.9418], ["O", 0.6824, 0.3866, 0.2706], ["Al", 0.3991, 0.4521, 0.1287], ["Al", 0.8608, 0.803, 0.243], ["O", 0.5703, 0.8148, 0.67], ["Al", 0.3799, 0.8548, 0.1096], ["Al", 0.3227, 0.6015, 0.5686], ["O", 0.9182, 0.9128, 0.9103], ["O", 0.4781, 0.9676, 0.8346], ["Al", 0.4597, 0.8483, 0.5633], ["Al", 0.9847, 0.1006, 0.1427], ["Al", 0.9886, 0.6277, 0.115], ["O", 0.2444, 0.0597, 0.8372], ["O", 0.2399, 0.8918, 0.1895], ["Al", 0.1107, 0.8536, 0.0846], ["O", 0.1145, 0.8135, 0.5515], ["Al", 0.1692, 0.1978, 0.7886], ["O", 0.2434, 0.284, 0.916], ["Al", 0.778, 0.3427, 0.3839], ["O", 0.21, 0.6136, 0.6758], ["O", 0.4892, 0.7996, 0.2149], ["O", 0.6, 0.0314, 0.2412], ["O", 0.6309, 0.0977, 0.6433], ["Sc", 0.9123, 0.8334, 0.7427], ["O", 0.523, 0.4687, 0.462], ["Al", 0.4009, 0.2856, 0.9491], ["O", 0.4362, 0.4088, 0.2696], ["Al", 0.8647, 0.4751, 0.9675], ["O", 0.3035, 0.7971, 0.7513], ["O", 0.3688, 0.7449, 0.0008], ["O", 0.4865, 0.2078, 0.3149], ["Al", 0.917, 0.9995, 0.372], ["O", 0.7527, 0.7762, 0.826], ["Al", 0.1853, 0.4342, 0.3912], ["O", 0.775, 0.057, 0.4338], ["Al", 0.1161, 0.9751, 0.5773], ["Al", 0.2042, 0.0186, 0.2819], ["O", 0.4085, 0.7174, 0.4961], ["O", 0.0803, 0.3926, 0.4998], ["O", 0.2274, 0.0218, 0.4399], ["O", 0.4266, 0.5484, 0.6723], ["O", 0.61, 0.608, 0.2797], ["O", 0.0523, 0.0762, 0.294], ["O", 0.9517, 0.8, 0.1102], ["O", 0.0686, 0.4706, 0.0721], ["O", 0.3637, 0.964, 0.6222], ["O", 0.9839, 0.6022, 0.496], ["O", 0.4569, 0.9846, 0.0683], ["O", 0.8611, 0.634, 0.227], ["O", 0.4829, 0.1967, 0.051], ["Sc", 0.731, 0.0034, 0.1059], ["Al", 0.3378, 0.2664, 0.2663], ["O", 0.6706, 0.0473, 0.928], ["Sc", 0.0753, 0.2145, 0.4759], ["Al", 0.9588, 0.329, 0.7219], ["Al", 0.735, 0.5232, 0.2061], ["O", 0.5512, 0.6304, 0.8511], ["O", 0.0799, 0.0112, 0.06], ["O", 0.8223, 0.9941, 0.7232], ["Sc", 0.6473, 0.9535, 0.7646], ["Sc", 0.1027, 0.524, 0.8028], ["O", 0.1812, 0.1329, 0.6225], ["O", 0.9853, 0.0324, 0.5142], ["O", 0.9217, 0.3142, 0.331], ["O", 0.5241, 0.9336, 0.4463], ["O", 0.6626, 0.2702, 0.4587], ["O", 0.3478, 0.5876, 0.1682], ["O", 0.8626, 0.4565, 0.6788], ["O", 0.2893, 0.3387, 0.1254], ["O", 0.8528, 0.1273, 0.056], ["Al", 0.335, 0.9476, 0.7811], ["Al", 0.835, 0.579, 0.5789], ["O", 0.025, 0.6899, 0.7738], ["O", 0.7215, 0.4492, 0.8949], ["Sc", 0.5985, 0.1063, 0.443], ["O", 0.8153, 0.2458, 0.7727], ["Al", 0.3185, 0.0939, 0.5482], ["O", 0.6544, 0.5876, 0.077], ["Al", 0.2579, 0.6424, 0.0526], ["Al", 0.8451, 0.7831, 0.9765], ["Al", 0.9701, 0.4682, 0.4209], ["Al", 0.7412, 0.3827, 0.7552], ["O", 0.3142, 0.1151, 0.2222], ["O", 0.1618, 0.8484, 0.9383], ["O", 0.0681, 0.4794, 0.293], ["O", 0.118, 0.3392, 0.7313], ["O", 0.4686, 0.4311, 0.9875], ["Al", 0.4693, 0.1022, 0.1792], ["O", 0.8127, 0.4772, 0.4526], ["Sc", 0.8584, 0.0998, 0.881], ["O", 0.0498, 0.2519, 0.1245], ["Al", 0.1509, 0.7639, 0.7064], ["Al", 0.6452, 0.6985, 0.7426], ["Sc", 0.3699, 0.6521, 0.8247]]}, "run_times": ["r²SCAN and HSE06 on the channel's crystal in our DFT code (8 atoms): 44 s on 16 vCPUs (Intel Xeon).", "melt and quench of the insulator on the channel with PET-MAD, 10 runs (254 atoms): 588 to 1,617 s each on 16 vCPUs (AMD EPYC, Intel Xeon).", "r²SCAN relaxation of the stack in our DFT code, 10 runs (254 atoms): 289 to 778 s each on 16 vCPUs (AMD EPYC, Intel Xeon).", "melt, quench and vibrations of the glass with PET-MAD, on its energy's gradient, 6 runs (125 atoms): 2,497 to 2,616 s each on 4 vCPUs (Intel Xeon).", "r²SCAN relaxation of the glass in our DFT code, 6 runs (125 atoms): 159 to 371 s each on 16 vCPUs (Intel Xeon).", "levels of the glass in our DFT code, once with HSE06 and twice with dielectric-dependent PBE0, 6 runs (125 atoms): 276 to 1,041 s each on 16 vCPUs (Intel Xeon)."]}